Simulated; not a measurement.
{"formula": "NaTl5I6", "space_group": "C2/m", "property": "refractive index and optical absorption", "method": {"name": "r²SCAN with spin–orbit coupling, by independent particles, with the shift that would give HSE06's gap without the coupling, and without excitons, local fields or phonons", "program": "dft", "known_error": "In our tests it missed 15 measured gaps of compounds of Tl, Pb or Bi by 0.4 eV on average, mostly too low, and eight refractive indices were 4% too high."}, "notes": ["Each transition is smeared by 0.1 eV, which limits how well an onset is placed.", "In our tests on five halides of Tl or Pb, HSE06's gap with the coupling was 0.4 to 1.0 eV narrower than the measured one.", "The remaining notes are on the crystal's structure and ground state.", "Without spin–orbit coupling, the gap in r²SCAN+rVV10 of a halide of Tl or Pb is typically about 10% too narrow.", "With spin–orbit coupling a gap in r²SCAN+rVV10 is usually too narrow, so it needn't be nearer the real one than the gap without."], "structure": {"cell": {"a": 8.46, "b": 14.47, "c": 8.397, "beta": 109.28}, "sites": [["Na", "2a", 0, 0, 0], ["Tl", "2d", 0, 0.5, 0.5], ["Tl", "4g", 0, 0.3367, 0], ["Tl", "4h", 0, 0.1744, 0.5], ["I", "4i", 0.2308, 0, 0.7485], ["I", "8j", 0.234, 0.1576, 0.2347]], "relaxed_in": "r²SCAN+rVV10", "starting_structure": "a calculated one from the Alexandria database"}, "values": {"refractive_index_at_long_wavelengths": 2.38, "electronic_permittivity": 5.68, "refractive_index_at_589_nm": 2.62, "refractive_index_at_589_nm_by_polarisation": {"along b": 2.61, "nearly perpendicular to the ab plane": 2.62, "at 3° from a": 2.64}, "birefringence_at_long_wavelengths": 0.02, "birefringence_at_589_nm": 0.031, "abbe_number": null, "onset_of_direct_absorption_at_1_per_μm_eV": 2.61, "onset_above_band_gap_eV": 0.1, "onset_of_direct_absorption_at_10_per_μm_eV": 3.04, "direct_absorption_at_589_nm_per_μm": 0, "efficiency_of_an_ideal_solar_cell_0.5_μm_thick_by_direct_absorption_percent": 9.5}, "ground_state": {"method": "r²SCAN+rVV10", "program": "dft", "energy_above_hull_meV_per_atom": 22, "magnetic_order": "none"}, "notes_on_the_results": {"notes": ["Every transition is moved up by 0.28 eV, which without the coupling would make the least direct gap 2.97 eV, as in HSE06. The coupling narrows r²SCAN's least direct gap by 0.37 eV, to 2.33 eV, which the shift makes 2.61 eV. It narrows r²SCAN's band gap by 0.36 eV, and the same change turns the 2.87 eV in HSE06 into 2.51 eV.", "The polarisations' onsets lie close together: their spread, from where one reaches 1 per μm to where all do, is 0.01 eV.", "Up to 10 eV, the mean ε₂, smoothed by 0.1 eV, has peaks of 9.8 at 4.5 eV and 3.9 at 8.2 eV.", "The mean index rises by 0.2962 from 656 to 486 nm, for an Abbe number of 5.5, which doesn't count, since the crystal absorbs at or near those wavelengths.", "Sunlight (AM1.5G) offers 6.1 mA/cm² above the band gap of 2.51 eV, of which a film 500 nm thick on a mirror, with no reflection at its front, absorbs 4.7 by direct transitions. With only the radiative loss of a perfect absorber with that gap, a film's efficiency would be 9.5%.", "Without the coupling, by the same functional and shift, absorption would reach 1 per μm at 3.06 eV, which is 0.19 eV above its band gap of 2.87 eV; the index at 589 nm would be 2.48; the Abbe number would be 9.9; a film's efficiency would be 3.9%."]}, "run_times": {"this_property": ["r²SCAN single point, 2 runs (12 atoms): 15 s (3×3×3 k-mesh) and 41 s (84 k-points) on 4 vCPUs (Intel Xeon).", "r²SCAN single point with band energies, 2 runs (12 atoms, 3×3×3 k-mesh): 18 s (bands at 76 k-points) and 20 s (bands at 65 k-points) on 16 vCPUs (Intel Xeon).", "r²SCAN single point with band energies (12 atoms, 3×3×3 k-mesh, bands at 17 k-points): 30 s on 4 vCPUs (Intel Xeon).", "HSE06 single point with band energies (12 atoms, 3×3×3 k-mesh, bands at 6 k-points): 57 s on 16 vCPUs (Intel Xeon).", "r²SCAN+SOC single point with band energies (12 atoms, 3×3×3 k-mesh, with a search for the band edges over many further k-points): 22 s on 16 vCPUs (Intel Xeon).", "r²SCAN+SOC single point with independent-particle optics (12 atoms, 63 k-points, 504-point k-mesh for the optics, 338 bands): 15 min on 16 vCPUs (Intel Xeon).", "r²SCAN single point with independent-particle optics (12 atoms, 63 k-points, 504-point k-mesh for the optics, 169 bands): 97 s on 16 vCPUs (Intel Xeon).", "r²SCAN single point with independent-particle optics (12 atoms, 32 k-points, 16-point k-mesh for the optics, 169 bands, k·p interpolation between the k-points): 2.4 min on 4 vCPUs (Intel Xeon).", "Together these used 5.3 vCPU-hours."]}}